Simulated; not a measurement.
{"formula": "RhIrAl4", "space_group": "C2/m", "property": "electric field gradients and quadrupole couplings", "method": {"name": "r²SCAN", "program": "dft", "known_error": "These runs use's own PAW data, which differ from the ground state's."}, "notes": ["The gradients are for atoms at rest. Vzz is the tensor's principal value of largest size. A coupling is the size of eQVzz/h, for the isotope's tabulated quadrupole moment Q (Stone, IAEA, INDC(NDS)-0833, 2021). A site's number counts its element's sites in the structure's order.", "Spin–orbit coupling is left out, which can move the gradients at and beside Ir. In our tests it moved some heavy elements' by next to nothing, and Bi's in Bi₂Se₃ by over half."], "caution": "Some of these results are doubtful; see the notes after them.", "values": {"sites": {"Rh": {"Vzz_1e21_V_per_m2": -5.48, "asymmetry": 0.25}, "Ir": {"Vzz_1e21_V_per_m2": -18.6, "asymmetry": 0.32, "Vzz_axis": "towards a neighbouring Al", "isotope": "191Ir", "quadrupole_coupling_size_MHz": 367, "highest_NQR_line_MHz": 187}, "Al1": {"Vzz_1e21_V_per_m2": -1.35, "asymmetry": 0.85, "isotope": "27Al", "quadrupole_coupling_size_MHz": 4.78, "highest_NQR_line_MHz": 1.3}, "Al2": {"Vzz_1e21_V_per_m2": -1.2, "asymmetry": 0.9, "isotope": "27Al", "quadrupole_coupling_size_MHz": 4.25, "highest_NQR_line_MHz": 1.14}}}, "structure": {"cell": {"a": 8.582, "b": 3.559, "c": 5.835, "beta": 109.85}, "sites": [["Rh", "2a", 0, 0, 0], ["Ir", "2c", 0, 0, 0.5], ["Al", "4i", 0.3379, 0, 0.6696], ["Al", "4i", 0.3396, 0, 0.169]], "relaxed_in": "r²SCAN", "starting_structure": "a calculated one from the Alexandria database"}, "ground_state": {"method": "r²SCAN", "program": "dft", "energy_above_hull_meV_per_atom": 63, "magnetic_order": "none"}, "notes_on_the_results": {"notes": ["By Löwdin's projections in the DFT code, Ir's d orbitals hold 8.14 electrons, and dxy + dx²−y² − (dxz + dyz)/2 − dz² is +0.04, with z along the axis of Vzz. These counts move charge from anions to cations, so they compare only between sites with like neighbours, and to about 0.03 electron. A positive imbalance makes Vzz more positive, but uneven p orbitals, which aren't counted, often outweigh it.", "The gradient at Ir is less sure than the known error says.", "At Rh, Al1 and Al2, a coarser mesh of k-points may change the gradient by up to a quarter, or by 0.04 × 10²¹ V/m² where it is small.", "Where the asymmetry is near 1, Vzz's sign and axis say little."]}, "run_times": {"this_property": ["r²SCAN single point with electric field gradients (6 atoms, 5,376 k-points): 2.6 min on 4 vCPUs (Intel Xeon).", "r²SCAN single point with electric field gradients on a coarser k-mesh as a check (6 atoms, 2,304 k-points): 41 s on 4 vCPUs (Intel Xeon).", "r²SCAN single point (6 atoms, 1,200 k-points): 16 s on 4 vCPUs (AMD EPYC).", "Together these used 14 vCPU-minutes."]}}